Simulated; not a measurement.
{"formula": "K3Ag4F12", "space_group": "Im-3", "property": "optical response and colour of a metal", "method": {"name": "r²SCAN", "program": "dft", "known_error": "In our tests on 21 metals, its reflectance near 633 nm missed the measured one by 4 percentage points in the median, but by 19 to 28 in copper, TiN and AuAl₂, and in an earlier test by 38 in VN."}, "notes": ["The spectrum is that of independent particles, without local fields or spin–orbit coupling. The free electrons' damping isn't calculated, but taken as 0.1 eV. The transitions between bands are smeared by 0.1 eV, and their lifetimes, which would smooth peaks and dips, are left out.", "A reflectance is a flat surface's at normal incidence, and the colour is that of its mirror reflection in daylight. They and ε are means over polarisations. The film is free-standing and has that mean ε, and the sunlight is AM1.5G. The sphere is far smaller than the wavelength, and a value for a range is a mean over photon energy.", "r²SCAN puts the filled d bands of Ag too high, so any transitions from them begin too low, in a true metal by some tenths of an eV.", "The lowest plasmon is taken as the first energy at which ε₁ rises through zero with an ε₂ under 2, or under 5 if that zero is sharp. The strongest peak of energy loss can lie far higher."], "caution": "The crystal's structure or ground state is in some doubt; see the notes after the results.", "values": {"unscreened_plasma_energy_of_free_electrons_eV": 3.64, "lowest_plasmon_eV": 2.96, "interband_onset_eV": null, "width_of_clear_window_above_plasmon_eV": 3.35, "reflectance_percent": {"450 nm": 66, "550 nm": 81, "633 nm": 82, "650 nm": 82}, "permittivity_at_633_nm": {"ε1": -3.4, "ε2": 0.81}, "interband_ε2": {"0.5 eV": 7.8, "0.75 eV": 9.0, "1 eV": 6.8, "1.25 eV": 4.2, "1.5 eV": 2.4, "2 eV": 0.58, "3 eV": 0.22, "5 eV": 0.07}, "plasmonic_quality_−ε1/ε2_at_633_nm": 4.2, "colour_CIELAB": {"L*": 92, "a*": -6, "b*": 15, "C*": 16}, "sunlight_absorbed_by_an_opaque_piece_percent": 27, "daylight_through_a_10_nm_film_percent": 92, "absorption_of_a_small_sphere_in_water_um2_per_um3": {"400 to 700 nm": 57, "700 to 1350 nm": 22}, "mean_interband_ε2_from_800_to_2500_nm": 6.1}, "structure": {"cell": {"a": 8.51}, "sites": [["K", "6b", 0, 0.5, 0.5], ["Ag", "8c", 0.25, 0.25, 0.25], ["F", "24g", 0, 0.2537, 0.2669]], "relaxed_in": "r²SCAN", "starting_structure": "a calculated one from the Alexandria database"}, "ground_state": {"method": "r²SCAN", "program": "dft", "energy_above_hull_meV_per_atom": 3, "magnetic_order": "none"}, "notes_on_the_results": {"notes": ["With the transitions between bands, the lowest plasmon lies at 2.96 eV, where the mean ε₁ rises through zero and ε₂, with the free electrons' part, is 0.26.", "Up to 8 eV, the mean ε₂ of the transitions between bands has local peaks of 9.4 at 0.7 eV, 0.26 at 3.2 eV and 1.1 at 6.4 eV. It is already over 1 at 0.3 eV, the lowest energy that is looked at, so no onset is given. But it falls under 1 higher up. Counting only energies below 5 eV, it stays there longest from 1.82 eV, and that stretch ends at 6.31 eV. It stays under 1 from the plasmon up to 6.31 eV, which is a clear window of 3.35 eV.", "Between 0.5 and 5 eV, a small sphere of it in water absorbs with its most prominent peak at 1.95 eV, where its cross-section for each volume is 249 μm² per μm³ and ε is −3.4 + 0.82i. The sphere's plasmon needs ε₁ near −3.5 and a small ε₂.", "The remaining notes are on the crystal's structure and ground state.", "By the formula's charges, there are holes on its Ag or its anions, which r²SCAN may spread too far. So the real crystal may have moments or a gap, as most other salts with such holes do in our calculations."]}, "run_times": {"this_property": ["r²SCAN single point with independent-particle optics (19 atoms, 6×6×6 k-mesh, 186 bands, k·p interpolation between the k-points): 66 s on 4 vCPUs (Intel Xeon)."]}}